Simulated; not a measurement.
{"formula": "KGeH3", "space_group": "P2_1/m", "property": "point defect", "of": {"defect": "Ge vacancy"}, "method": {"name": "HSE06 supercell at one k-point, with the atoms held where r²SCAN left them after a search in PBEsol, and corrected for its size", "program": "VASP 6.6.1, with our DFT code for the band gap and the permittivities, and pydefect 0.10.1 for the correction"}, "notes": ["Charges from +2 to −2 were calculated, in a supercell of 60 atoms whose images lie 10.7 Å apart. There, at one mean-value k-point, away from Γ, VASP relaxed 30 defect structures with PBEsol, and then, with r²SCAN, the best at each charge that the defect held. A relaxation stops, often at its first step in the second functional, once it is predicted to gain under 4 meV more in the first or 8 meV in the second, and that gain is counted. One that runs out of steps may have up to 50 meV left. The size correction (after Kumagai and Oba) uses a static permittivity of 5.8 to 7.5 by axis.", "Only the nearest neighbours are listed, so longer bonds may be left out.", "The remaining notes are on the crystal's structure and ground state.", "The gap in r²SCAN is typically 20 to 30% too narrow, by our tests."], "caution": "Some of these results are doubtful; see the notes after them.", "values": {"host_band_gap_eV": 3.11, "stable_charges": [2, 0], "transition_levels": [{"charges": "+2/0", "above_valence_band_eV": null, "below_conduction_band_eV": null}]}, "structure": {"cell": {"a": 4.789, "b": 5.369, "c": 6.956, "beta": 110.13}, "sites": [["K", "2e", 0.1412, 0.25, 0.2529], ["Ge", "2e", 0.3817, 0.25, 0.8195], ["H", "2e", 0.7221, 0.25, 0.8363], ["H", "4f", 0.3018, 0.0346, 0.649]], "relaxed_in": "r²SCAN", "starting_structure": "a calculated one, made by putting other elements into a structure from the Materials Project or the Crystallography Open Database and relaxing it with the learned potential PET-OMat"}, "ground_state": {"method": "r²SCAN", "program": "our DFT code", "energy_above_hull_meV_per_atom": 0, "magnetic_order": "none"}, "notes_on_the_results": {"notes": ["VASP then ran HSE06 on five of the defect's structures and on the perfect cell, with the atoms held. Those are the states that were stable in r²SCAN or might become so, and the hybrid hasn't tested any other charge. The valence-band top is the perfect cell's highest level, moved by r²SCAN's step from its k-point to the true top, and the gap of 3.1 eV is HSE06's by our DFT code.", "A hybrid can put a charge's structures and spins in another order than r²SCAN does, and tends to favour bonds between anions. So any other one that r²SCAN had relaxed was to be repeated too, if by r²SCAN's differences of energy it would come within 0.2 eV of being stable in HSE06, or within 0.8 eV where it has more such bonds than r²SCAN's choice. That added one run, at a charge of 0, but that changes none of the stable states.", "As the Fermi level rises through the gap, the defect's charge goes from +2 to 0. No negative state was found to be stable in the gap (though the crossing (0/−2) lies only 0.13 eV inside the conduction band).", "At a charge of 0, one H atom nearby moves 2.0 Å, into the empty site, and then has 1 H at 0.79 Å. At a charge of +2, one H atom nearby moves 2.6 Å away from the site, and then has 1 Ge at 1.51 Å, while 2 other H atoms move 2.0 to 2.4 Å, and two H have formed a bond of 0.76 Å.", "At a charge of 0 at least one starting structure didn't settle, or rearranged the whole cell, and is left out. At a charge of 0 or above, the vacancy's holes can bond the anions around it in many ways. So further starting structures brought those anions together, or moved one towards the empty site. The most promising new structures, if any, were also relaxed in r²SCAN, and count where it finds them clearly lower. A still lower one isn't ruled out.", "HSE06 often makes so wide a gap too narrow, by a few tenths of an eV or, in the widest, by over 2 eV, so levels may lie further from one edge or both than is given, and one just inside the true gap may be missed.", "Another form of this crystal is 3 meV per atom lower, so this one may be unstable to a distortion that this supercell can't hold.", "At one or more charges, the potentials at the distant atoms, on which the correction for the supercell's size is aligned, disagree among themselves. So that correction is unusually uncertain there, and the values that it's likeliest to spoil aren't given."], "on_the_method": {"known_error": "This sort of defect wasn't checked systematically, but donors' levels deeper than 0.1 eV were 0.3 eV from measured ones on average, and anion vacancies' 0.5 eV."}}, "run_times": {"this_property": ["Our DFT code, r²SCAN single point, 2 runs (10 atoms): 7 s (60 k-points) and 13 s (216 k-points) on 4 vCPUs (Intel Xeon).", "Our DFT code, HSE06 single point (10 atoms, 60 k-points): 35 s on 16 vCPUs (Intel Xeon).", "Our DFT code, r²SCAN single point with band energies (10 atoms, 126 k-points, bands at 4 k-points): 11 s on 4 vCPUs (Intel Xeon).", "Our DFT code, r²SCAN DFPT Γ-point phonons, permittivity and Born charges with their ground state (10 atoms, 90 k-points, further k-points of its own for the field's response): 31 s on 16 vCPUs (Intel Xeon).", "pydefect, finite-size charge corrections, 38 runs: 1 to 6 s each on 4 vCPUs, summing to 90 s.", "Its runs, timed or not, include those on the perfect crystal, and the semilocal search for the defect's structures."]}}